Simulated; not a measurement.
{"formula": "LaSbTe", "space_group": "Pnma", "property": "effective masses", "method": {"name": "r²SCAN+rVV10 without spin–orbit coupling or phonons, as the bare bands' conductivity masses, averaged over each edge's carriers at 300 K", "program": "The DFT code and BoltzTraP2 26.3.1", "known_error": "In our tests against HSE06 with spin–orbit coupling, r²SCAN's mean masses were 8% off for the electrons of 12 semiconductors and 13% off for the holes of nine, which were mostly too light."}, "notes": ["A carrier's mass is the harmonic mean over directions.", "The distance to the next band is the least at one k-point, among the states within 0.1 eV of the edge.", "Spin–orbit coupling on its heavy atoms can change the masses markedly.", "Coordinates of k are in the reciprocal axes of the conventional cell.", "The remaining notes are on the crystal's structure and ground state.", "Without spin–orbit coupling, a narrow gap in r²SCAN+rVV10 of a compound of Sb, Te, Hg or Tl can be too wide as well as too narrow."], "caution": "The crystal's structure or ground state is in some doubt; see the notes after the results.", "structure": {"cell": {"a": 8.095, "b": 4.362, "c": 10.679}, "sites": [["La", "4c", 0.2145, 0.25, 0.1569], ["Sb", "4c", 0.1039, 0.25, 0.4575], ["Te", "4c", 0.0891, 0.25, 0.8442]], "relaxed_in": "r²SCAN+rVV10", "starting_structure": "a calculated one from the Alexandria database"}, "values": {"electron_mass_mₑ": 0.53, "electron_masses_by_direction_mₑ": {"along a": 0.37, "along b": 0.62, "along c": 0.76}, "electron_density_of_states_mass_mₑ": 0.53, "effective_density_of_conduction_states_at_300_K_per_cm3": 9.7e+18, "conduction_bottom_at": "Γ", "distance_to_the_next_conduction_band_eV": 0.42, "hole_mass_mₑ": 0.38, "hole_masses_by_direction_mₑ": {"along b": 0.26, "along a": 0.33, "along c": 1.1}, "hole_density_of_states_mass_mₑ": 0.7, "effective_density_of_valence_states_at_300_K_per_cm3": 1.5e+19, "valence_top_at": "near k = (0.33, 0, 0)", "distance_to_the_next_valence_band_eV": 0.26}, "ground_state": {"method": "r²SCAN+rVV10", "program": "dft", "energy_above_hull_meV_per_atom": 28, "magnetic_order": "none"}, "notes_on_the_results": {"notes": ["The remaining notes are on the crystal's structure and ground state.", "The crystal lies 28 meV per atom above another structure of this formula, one from the Materials Project in space group P4/nmm."]}, "run_times": {"this_property": ["r²SCAN+rVV10 single point with band energies, 6 runs (12 atoms, 60 k-points): from 18 s (bands at 102 k-points) to 46 s (bands at 320 k-points) on 16 vCPUs (Intel Xeon), summing to 3.1 min.", "r²SCAN+rVV10 single point with band energies (12 atoms, 60 k-points, bands at 1 k-point): 23 s on 4 vCPUs (Intel Xeon).", "BoltzTraP2, band interpolation and Boltzmann transport (12 atoms, 4 bands, 609 irreducible k-points): 17 s on 4 vCPUs (AMD EPYC).", "Together these used 52 vCPU-minutes."]}}